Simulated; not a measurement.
{"film": "CoAl", "face": "CoAl(110)", "precursor": "Co(Me-amd)2", "co_reactants": ["AlH(CH3)2"], "abbreviations": {"HMe-amd": "N,N'-dimethylacetamidine, C4H10N2", "Me-amd": "N,N'-dimethylacetamidinate, C4H9N2"}, "about": "A calculated cycle of thermal atomic layer deposition (ALD), in growth on one face of the film itself, so it says nothing of nucleation on another material. Its values are calculated, and use a measurement only where they say so. The precursor and the process may never have been tried, and volatility wasn't calculated. * marks an adsorbed species, (g) a gas and (s) a solid. Formulas show which atoms are joined, and no multiple bonds.", "caveat": "In rev-vdW-DF2's tests of this slab with Cl, CO and an adatom, a finer k-mesh than the energies' moved an energy of adsorption by up to 0.02 eV (0.8%), a wider cell (where the site was the same) by 0.006 eV (0.3%), and more held layers by 0.04 eV (1.9%), where the percentages are of those energies' mean size. The clean slab has no moment in rev-vdW-DF2, but r²SCAN+rVV10 has a magnetic state that is 41 meV an atom lower, which isn't used.", "series": ["Thermal ALD on CoAl(110) with AlH(CH3)2, in which the metal's precursor changes", "Thermal ALD on CoAl(110) from Co(Me-amd)2, in which the co-reactant changes", "Thermal ALD from Co(Me-amd)2 and AlH(CH3)2, in which the film or its face changes"], "conditions": "Co(Me-amd)2 at 10 Pa for 2 s, then AlH(CH3)2 at 100 Pa for 10 s, each followed by 5 s in vacuum. Single AlH(CH3)2 units are in equilibrium with larger molecules, which are taken to land as such units with no barrier.", "method": {"slab": "The slab was cut from the crystal at rev-vdW-DF2's lattice (a = 2.839 Å), and is 6.2 Å thick, with its lowest 50% of atoms held and Al and Co outermost. It's the face that NiAl and RhAl have lowest in rev-vdW-DF2, and its surface energy is 5% above that of CoAl's own lowest, (210), at the middle of the film's range of chemical potentials.", "dft": "Plane-wave PAW DFT in our DFT code. Each adsorbed fragment and each step was calculated alone on a slab about 11 to 14 Å wide. Learned potentials proposed poses and paths, and rev-vdW-DF2 gave the structures and the adsorbates' harmonic vibrations. r²SCAN+rVV10, optB88-vdW and RPBE are single points on those. optB88-vdW is close kin to rev-vdW-DF2, so their agreement shows little. RPBE has no dispersion, and can leave a molecule unbound on those structures, which acts as a false barrier to its landing, so its kinetics means little for bulky precursors. r²SCAN+rVV10 would make this slab a magnet, so for states with a moment it ran without spin, and rev-vdW-DF2's change with spin was added. ", "network": "The steps were listed by rule: the loss of each ligand, the scissions of small fragments, chosen transfers of H and of ligands, and the ways to volatile products. A step outside that list may be faster. A metal complex or silane that any of our cycles doses is taken only in the pose in which it lands, even where a step makes it on the face. Some have a form that is lower by 0.2 to about 2 eV, so such a step can be far too slow. A larger ligand breaks down only by the one or two routes that a rough search with the learned potential PET-MAD found easiest, and takes H in one order. That choice matters: for one Ru precursor, adding other cycles' carbon fragments cut the growth 7 to 600 times, and the precursor's own deposition thousands of times. The co-reactant by itself runs on all this cycle's steps, which depend on the precursor's ligands, so its own deposit, and whether growth counts as self-limited, can differ greatly between cycles on one face.", "rates": "Harmonic transition-state theory, on the adsorbates' own modes less a saddle's lowest, with those under 50 cm⁻¹ raised to that, and ideal gases with their full entropy. There's no tunnelling, and equivalent paths count once. Diffusion and a molecule's landing in its adsorbed state are assumed to have no barrier. An atom joins or leaves a solid, with no barrier, as a bare adatom. On a flat face a lone one usually lies well above the solid, so the last ligand may leave more easily at a real step or island. A metal atom can also do so with one of the face's O, as at a kink, and in a further run with one halogen. Either can give etching, which may or may not be real. Where DFT's layers of a compound film's own elements, or of Al or Zn, gather into islands, atoms also pass straight between those and the solids, which can speed etching as well as growth, though a step's values are a lone adatom's. Other atoms first have to leave theirs.", "simulation": "Our own mean-field rate equations, with 15 sites a nm² and nothing fitted to measurements, ran from the clean face for up to 100 cycles. Residues can go on building up for thousands, so even a growth that isn't marked as still changing may later fall, or stop. By-products never return, one with a metal, Si or B but no C or H leaves no faster than its vapour pressure in that functional allows (where it isn't also a reactant, and the calculated solids and 100 Pa of O2 can make it up; RPBE's is often many powers of ten above the others', and can give false etching), and the face keeps its structure. In a cycle, residues stay on top and block the face, and a solid that their chemical potentials favour is only noted. The precursor was also run by itself, on the steps that all its cycles on this face share, and once more with its metal's carbides, nitrides, oxides and phosphides free to grow and one atomic layer of the film within reach. Any carbon of its own can also become graphite, with no barrier, in a third such run, and in no other. In those three its own O, and its N except on a nitride, are crowded as its other fragments are. No other solid has a surface of its own, so the model can miss the growth of an oxide that ends a real window. The cycles ended sooner only where they repeated exactly, or were very slow to integrate. Any others are marked as still changing if their deposit varied by over 5% plus 0.005 atoms a nm² in the last 30, unless they swing. A swing's mean can depend on the time steps. The metal and each calculated compound of the film's two elements can grow, with no barrier to nucleation or to mixing, though a bare metal atom reaches a compound only through its pure solid, and one atomic layer of the earlier film can react in each cycle, or in the whole of a reactant's run by itself. Many windows rest on that depth. Bare foreign adatoms that are under 1e-20 a site name no solid, unless the face also holds islands of them, or bare carbon chains.", "crowding": "A fragment's binding weakens as in DFT's layers of it, or of one with the same two or more atoms other than H, and steeply beyond the densest, which a small cell can make too sharp for a large ligand. Any other, and NH3, is raised by the layer's spreading pressure times its van der Waals footprint, and if it's volatile by at most its binding. Any attraction in DFT's layers is left out, unless single atoms gather into islands. A gas with a calculated vapour pressure counts as volatile above 1e-4 Pa, a sharp switch that can itself start or stop the growth. Only this cycle's own layers lend their curves, so another cycle on this face may crowd the same fragment differently. A molecule that may lie on top of the layer takes almost no room, so one that evaporates slowly can pile up past a layer. A metal complex's saddle is raised as its reactants are, and any other by the mean of its two sides. There are no hydrogen bonds between unlike species, so NH3 and H2O are hindered too much. In 5678 of our rev-vdW-DF2 calculations of a fragment or a saddle in a layer of another, made after this rule was chosen, the mean rise was 0.52 eV, and 0.80 eV by this rule, whose mean error was 0.50 eV (77% of the rises' mean size). 40% of those layers were of O, CO, Cl or F, and 75% on pure metals. A full layer can jam, since a step's products need their whole size in it, which can give a false lack of growth. Growth can be very sensitive to those sizes: making one residue 7% smaller cut one cycle's a hundredfold, and giving fragments that differ only in H their own sizes, in place of one, moved some onsets by over 200 K, in several functionals alike. The model also assumes that H crowds only H, that bare metal atoms crowd only each other, that a co-reactant's own O, N, halogen, Si, B, Al or Zn species crowd only each other (but for O beside a halide or oxide precursor), and that all the rest crowd each other. In DFT's layers those groups do crowd each other. The assumption stands in for a real layer's defects and for reactions on top of it, so the groups' amounts can add up to more than a real face holds. One further run has a single group. Where a layer was calculated in two cells, and its lone fragment binds more strongly in the wider one than in the narrower, that gain is left out, as is any smaller repulsion."}, "checks_against_measurements": ["This model missed our pass mark against published processes (70% of each outcome right, and temperatures within 50 K, better than guessing their median and 75% in order). So did an earlier version, whose cases guided its changes. It ran at its own doses, on flat faces, and is fitted to no case, but wasn't built blind to any. Growth counted, self-limited or not, at any temperature that the paper tried, unless one foreign solid stayed favoured. The figures are rev-vdW-DF2's. Its new cases are too few for a pass. Of 6 processes that grew the metal, it grew it in 3, but all of those are just old cases with one more dose. In 6 that grew an oxide or a nitride, it grew no metal, but nothing else either. For 7 precursors, its temperatures of decomposition were a mean 219 K from the published ones (42% of the absolute temperature; +162 K with its sign), or 120 K (23%; +40 K) if their carbon can become graphite, against 85 K for guessing their median. Many of the published ones are only upper bounds, and one is disputed. On the old cases, which are no test of the changes, it grew the metal in 19 of the 24 that did (RPBE in 4, and rev-vdW-DF2 in 2 if every adsorbate crowds every other), and wrongly in 3 of the 11 that didn't. It was off by 78 K (16%; +58 K) in 18 lowest reported temperatures of growth, against 47 K for guessing, and by 267 K (50%; +255 K) in 8 of decomposition, or 126 K (24%; +37 K) with graphite, against 86 K. Temperatures outside 50 to 650 °C count as those ends, and without graphite 9 of the 15 precursors didn't decompose below 650 °C. Most of the processes that grew the metal burn the ligands of Ru, Rh or Ir, and none confirms the model's growth from a chloride, or of a silicide or an aluminide.", "Against the tabulated enthalpies of 26 whole reactions of 12 precursors (halides, carbonyls and RuO₄), for each molecule of precursor, the mean absolute error was 1.57 eV (47% of the mean size) in rev-vdW-DF2, 1.59 (47%) in r²SCAN+rVV10, 1.94 (57%) in optB88-vdW and 1.76 (52%) in RPBE. Every one was too far uphill in every method, so the methods' spread doesn't show this error. VASP repeated three of them in all but RPBE, and was a further 0.05 to 0.36 eV uphill (2% to 13% of the error). In rev-vdW-DF2, 93 differences between them of over 0.3 eV (5.1 on average) were 15% off, and 95% had the right sign. So rev-vdW-DF2 missed our pass mark (0.5 eV and 15%). For 3 that burn two precursors' ligands, the mean absolute error was 5.53 eV (8.9% of the mean size) in rev-vdW-DF2, 4.46 (7.1%) in r²SCAN+rVV10, 5.67 (9.1%) in optB88-vdW and 4.88 (7.8%) in RPBE. So rev-vdW-DF2 missed our pass mark (the same).", "Against 15 barriers of small molecules on Ru, Rh, Ir and NiAl, derived from measurements (three are those of functionals that match molecular beams, one of them RPBE), the mean absolute error was 0.41 eV (46% of the mean size) in rev-vdW-DF2, 0.50 (55%) in r²SCAN+rVV10, 0.35 (39%) in optB88-vdW and 0.16 (18%) in RPBE. On average rev-vdW-DF2 put the 7 from the gas 0.56 eV (77%) too low, the 5 splittings on the surface 0.29 eV (31%) too low and the 3 recombinations 0.28 eV (22%) too high. In rev-vdW-DF2, 29 differences between them of over 0.2 eV (0.87 on average) were 58% off, and 86% had the right sign. So rev-vdW-DF2 missed our pass mark (0.2 eV and 25%, with differences under 50% off and 85% right in sign). RPBE met it. Trends between faces are barely tested. No measured case had a halogen, a precursor or a large ligand, or was on Mo or a silicide.", "Against 9 binding energies of H, O and small molecules on Ru, Rh and Ir, derived from measurements, the mean absolute error was 0.33 eV (29% of the mean size) in rev-vdW-DF2, 0.49 (43%) in r²SCAN+rVV10, 0.33 (29%) in optB88-vdW and 0.29 (25%) in RPBE. In rev-vdW-DF2, all of them were too strong. RPBE's error is mostly that of NH₃ and two alkanes, which it binds too weakly or not at all. In rev-vdW-DF2, 7 differences between them of over 0.2 eV (0.61 on average) were 25% off, and 100% had the right sign. So rev-vdW-DF2 missed our pass mark (0.2 eV and 25%, with differences under 50% off and 85% right in sign). Trends between faces are barely tested. No measured case had a halogen, a precursor or a large ligand, or was on Mo or a compound."], "this_network": {"fragments": 64, "steps": {"with a saddle": 94, "with no saddle on their lowest proposed path": 3, "with an estimated top": 3}, "layers": 15}, "how_steps_are_given": "Each functional's list is the reaction energy and the barrier (electronic, in eV), and log10 of the rate constant per second at 200, 300 and 400 °C. All are for the bare face, and count from reactants that lie apart, so crowding changes them. A rate is the constant times each reactant's coverage, and a landing's is for one site at its dose's pressure. The bonds and the prefactor are rev-vdW-DF2's, and the prefactor goes with the electronic barrier at 300 °C. The lists of fastest steps rank only scissions, chosen transfers and desorption, and not additions or most other reverse steps, which may be faster.", "cycle": {"simulation": "rev-vdW-DF2's at 400 °C", "outcome": "the cycles deposit an excess of the co-reactant's metal, with solid C favoured; the co-reactant by itself, from the clean face, goes on depositing its own metal", "route": "A closed route for one unit of film, which doesn't run at any useful rate. It's pieced together from the commonest steps in any of that simulation's cycles, with a preference for taking up a co-reactant and for ordinary by-products.", "net": {"reaction": "Co(Me-amd)2(g) + 4/3 AlH(CH3)2(g) → CoAl(s) + 1/3 AlH2(Me-amd)(g) + 5/3 CH3CN(g) + 13/6 C2H4(g) + 5/3 HCN(g) + 25/6 H2(g)", "electronic energy, and free energy at 200, 300 and 400 °C with each gas at 1 bar, in eV": {"rev-vdW-DF2": [3.25, -2.32, -3.28, -4.23], "r²SCAN+rVV10": [4.1, -1.48, -2.43, -3.39], "optB88-vdW": [3.22, -2.36, -3.31, -4.27], "RPBE": [-3.3, -4.25, -5.2]}, "by_other_methods": {"about": "Enthalpy at 298 K, partly from measurement. The gases and the solid's free atoms are in each method, in Gaussians, with rev-vdW-DF2's vibrations. The atoms condense by their elements' measured enthalpies of sublimation (CRC Handbook, 2000), and a compound forms from its elements in rev-vdW-DF2. It has no spin–orbit coupling, whose lowering of a heavy atom would put deposition further downhill. No rate or simulation uses it. Against the tabulated enthalpies of 12 reductions of gaseous halides and oxides by H₂, the mean absolute error was 0.46 eV (20% of the mean size) in ωB97M-V, 0.55 (23%) in ωB97M(2) and 0.35 (15%) in CCSD(T). So ωB97M-V missed our pass mark (0.5 eV and 15%). On the 26 reactions by which the slabs' methods were checked, the mean absolute error was 0.72 eV (21% of the mean size) in ωB97M-V, 0.85 (25%) in ωB97M(2) and 0.32 (9.4%) in CCSD(T). On the 3 that burn ligands, the mean absolute error was 1.68 eV (2.7% of the mean size) in ωB97M-V, 1.68 (2.7%) in ωB97M(2) and 0.32 (2.1%) in CCSD(T) (on the 1 that gave a value). No scored case had Rh or Ir. The double hybrid ωB97M(2) can break down on Ni and Co complexes: it gives 4.0 eV for Ni(CO)4 → Ni + 4 CO, over twice CCSD(T)'s 1.9. No scored case had Co.", "enthalpy_at_25_°C_eV": {"ωB97M-V": 2.27, "ωB97M(2)": 2.2}}}, "doses": [{"dose": "Co(Me-amd)2", "sum": "4/21 Co2Al9(s) + Co(Me-amd)2(g) → 29/21 CoAl(s) + 1/3 Al(Me-amd)* + 5/3 CH3CN(g) + 5/3 HCN(g) + 25/6 H2(g) + 5/6 C2*", "steps": [{"step": "Co(Me-amd)2(g) → Co(Me-amd)2*", "rev-vdW-DF2": [-3.69, 0.0, 3.7, 3.7, 3.7], "r²SCAN+rVV10": [-3.92, 0.0, 3.7, 3.7, 3.7], "optB88-vdW": [-3.6, 0.0, 3.7, 3.7, 3.7], "RPBE": [-0.7, 0.0, -0.9, -2.0, -2.7]}, {"step": "Co(Me-amd)2* → Co(Me-amd)* + Me-amd*", "note": "Its top is the highest of several saddles.", "rev-vdW-DF2": [-0.09, 0.42, 8.3, 9.1, 9.6], "r²SCAN+rVV10": [0.03, 0.54, 7.0, 8.0, 8.7], "optB88-vdW": [-0.13, 0.43, 8.2, 9.0, 9.5], "RPBE": [0.21, 10.6, 11.0, 11.2], "bonds_at_the_saddle": "Co–N 2.01 Å", "log10_prefactor": 12.8}, {"step": "Co(Me-amd)* → Co(CH3NC(CH3)NCH2)* + H*", "rev-vdW-DF2": [-0.75, 0.31, 10.8, 11.2, 11.5], "r²SCAN+rVV10": [-0.9, 0.25, 11.5, 11.8, 12.0], "optB88-vdW": [-0.58, 0.39, 9.9, 10.5, 10.9], "RPBE": [0.39, 10.0, 10.5, 10.9], "bonds_at_the_saddle": "C–H 1.45 Å", "log10_prefactor": 13.9}, {"step": "Co(CH3NC(CH3)NCH2)* → Co* + CH3NC(CH3)NCH2*", "rev-vdW-DF2": [0.04, 0.72, 4.8, 6.1, 7.1], "r²SCAN+rVV10": [0.3, 1.5, 3.4, 4.8], "optB88-vdW": [0.0, 0.62, 5.8, 7.0, 7.9], "RPBE": [0.35, 0.91, 2.6, 4.4, 5.7], "bonds_at_the_saddle": "Co–N 2.98 Å", "log10_prefactor": 12.4}, {"step": "Me-amd* → CH3NC(CH3)NCH2* + H*", "times": "2/3", "rev-vdW-DF2": [-0.44, 0.37, 9.0, 9.5, 9.8], "r²SCAN+rVV10": [-0.49, 0.33, 9.5, 9.9, 10.1], "optB88-vdW": [-0.35, 0.48, 7.9, 8.6, 9.0], "RPBE": [0.06, 0.78, 4.7, 5.9, 6.8], "bonds_at_the_saddle": "C–H 1.47 Å", "log10_prefactor": 12.8}, {"step": "CH3NC(CH3)NCH2* → CH3NC(CH3)NCH* + H*", "times": "5/3", "rev-vdW-DF2": [-0.37, 0.24, 13.0, 13.1, 13.1], "r²SCAN+rVV10": [-0.44, 0.19, 13.0, 13.1, 13.1], "optB88-vdW": [-0.35, 12.6, 13.0, 13.1], "RPBE": [-0.67, 0.0, 13.0, 13.1, 13.1], "bonds_at_the_saddle": "C–H 1.55 Å", "log10_prefactor": 15.2}, {"step": "CH3NC(CH3)NCH* → CH2NC(CH3)NCH* + H*", "times": "5/3", "rev-vdW-DF2": [-0.18, 0.72, 5.8, 6.9, 7.7], "r²SCAN+rVV10": [-0.35, 0.6, 7.1, 8.0, 8.6], "optB88-vdW": [-0.03, 0.88, 4.2, 5.5, 6.5], "RPBE": [0.22, 1.09, 1.9, 3.7, 4.9], "bonds_at_the_saddle": "C–H 1.52 Å", "log10_prefactor": 13.3}, {"step": "CH2NC(CH3)NCH* → CHNC(CH3)NCH* + H*", "times": "5/3", "rev-vdW-DF2": [-0.34, 11.4, 11.7, 12.0], "r²SCAN+rVV10": [-0.43, 0.22, 12.2, 12.4, 12.5], "optB88-vdW": [-0.22, 0.41, 10.1, 10.6, 11.0], "RPBE": [-0.27, 0.36, 10.6, 11.1, 11.4], "bonds_at_the_saddle": "C–H 1.61 Å", "log10_prefactor": 14.2}, {"step": "CHNC(CH3)NCH* → CHNC(CH3)NC* + H*", "times": "5/3", "rev-vdW-DF2": [-0.46, 0.33, 10.8, 11.2, 11.5], "r²SCAN+rVV10": [-0.47, 0.39, 10.1, 10.6, 11.0], "optB88-vdW": [-0.45, 0.33, 10.8, 11.2, 11.5], "RPBE": [-0.74, 0.18, 12.3, 12.5, 12.6], "bonds_at_the_saddle": "C–H 1.50 Å", "log10_prefactor": 14.1}, {"step": "CHNC(CH3)NC* → CH3C(N)NC* + CH*", "times": "5/3", "rev-vdW-DF2": [-0.6, 0.96, 2.9, 4.6, 5.8], "r²SCAN+rVV10": [-0.65, 2.3, 4.1, 5.4], "optB88-vdW": [-0.59, 0.95, 3.1, 4.7, 5.9], "RPBE": [-0.55, 1.14, 1.0, 3.0, 4.4], "bonds_at_the_saddle": "N–C 1.95 Å", "log10_prefactor": 13.1}, {"step": "CH3C(N)NC* → CH3CN* + CN*", "times": "5/3", "rev-vdW-DF2": [-0.36, 0.85, 4.0, 5.6, 6.7], "r²SCAN+rVV10": [0.77, 4.9, 6.3, 7.3], "optB88-vdW": [-0.38, 0.78, 4.7, 6.2, 7.2], "RPBE": [-0.17, 1.03, 2.1, 4.0, 5.3], "bonds_at_the_saddle": "N–C 1.92 Å", "log10_prefactor": 13.0}, {"step": "CH3CN* → CH3CN(g)", "times": "5/3", "rev-vdW-DF2": [2.17, 2.17, -5.2, -1.4, 1.4], "r²SCAN+rVV10": [2.52, 2.52, -9.0, -4.4, -1.3], "optB88-vdW": [2.06, 2.06, -4.2, -0.5, 2.1], "RPBE": [1.17, 1.17, 5.4, 7.4, 8.8], "log10_prefactor": 17.7}, {"step": "1/7 Co2Al9(s) → 2/7 CoAl(s) + Al*", "times": "4/3", "reaction_energy_eV": {"rev-vdW-DF2": -0.38, "r²SCAN+rVV10": -0.4, "optB88-vdW": -0.4, "RPBE": -0.17}}, {"step": "Al* + Me-amd* → Al(Me-amd)*", "times": "1/3", "note": "Its top is the highest of several saddles.", "rev-vdW-DF2": [-0.58, 0.8, 4.2, 5.7, 6.8], "r²SCAN+rVV10": [-0.56, 0.97, 2.5, 4.2, 5.5], "optB88-vdW": [-0.68, 0.74, 4.9, 6.2, 7.2], "RPBE": [-1.37, 0.68, 5.6, 6.8, 7.7], "bonds_at_the_saddle": "Al–N 1.98 Å", "log10_prefactor": 12.8}, {"step": "CH* → C* + H*", "times": "5/3", "rev-vdW-DF2": [-0.14, 0.9, 4.3, 5.9, 6.9], "r²SCAN+rVV10": [-0.25, 0.85, 4.9, 6.3, 7.3], "optB88-vdW": [-0.1, 0.95, 3.8, 5.4, 6.6], "RPBE": [0.11, 1.14, 1.8, 3.8, 5.2], "bonds_at_the_saddle": "C–H 1.53 Å", "log10_prefactor": 13.8}, {"step": "CN* + H* → HCN*", "times": "5/3", "rev-vdW-DF2": [0.03, 1.0, 2.5, 4.3, 5.7], "r²SCAN+rVV10": [0.03, 1.07, 1.7, 3.7, 5.1], "optB88-vdW": [0.02, 1.03, 2.2, 4.1, 5.4], "RPBE": [0.11, 0.99, 2.5, 4.4, 5.7], "bonds_at_the_saddle": "C–H 1.41 Å", "log10_prefactor": 13.1}, {"step": "HCN* → HCN(g)", "times": "5/3", "rev-vdW-DF2": [2.29, 2.29, -6.8, -2.6, 0.3], "r²SCAN+rVV10": [2.67, 2.67, -10.8, -5.9, -2.5], "optB88-vdW": [2.17, 2.17, -5.5, -1.6, 1.2], "RPBE": [1.47, 1.47, 1.9, 4.6, 6.4], "log10_prefactor": 17.5}, {"step": "2 C* → C2*", "times": "5/6", "rev-vdW-DF2": [0.5, 1.68, -4.3, -1.2, 1.0], "r²SCAN+rVV10": [0.77, 1.94, -7.0, -3.5, -1.0], "optB88-vdW": [0.38, 1.67, -4.2, -1.1, 1.1], "RPBE": [0.2, 1.73, -4.9, -1.7, 0.6], "bonds_at_the_saddle": "C–C 2.00 Å", "log10_prefactor": 13.6}, {"step": "2 H* → H2*, with no saddle by assumption", "times": "25/6", "note": "Many starts of H2* fell apart as they relaxed on the learned potential PET-MAD, so the simulation lets it split and rejoin with no saddle, beside any path that has one. DFT didn't test that.", "reaction_energy_eV": {"rev-vdW-DF2": 1.43, "r²SCAN+rVV10": 1.67, "optB88-vdW": 1.3, "RPBE": 1.2}}, {"step": "H2* → H2(g)", "times": "25/6", "rev-vdW-DF2": [0.04, 0.04, 11.6, 11.5, 11.4], "r²SCAN+rVV10": [0.04, 0.04, 11.7, 11.6, 11.5], "optB88-vdW": [0.05, 0.05, 11.5, 11.4, 11.3], "RPBE": [0.0, 0.0, 12.1, 11.9, 11.8], "log10_prefactor": 11.9}, {"step": "Co* → Co(s)", "note": "r²SCAN+rVV10's energy is left out, since the adatom's borrowed change with spin wouldn't cancel against the solid's own. That functional's simulation still uses it.", "reaction_energy_eV": {"rev-vdW-DF2": -0.96, "optB88-vdW": -0.91, "RPBE": -0.7}}, {"step": "Co(s) + Al* → CoAl(s)", "reaction_energy_eV": {"rev-vdW-DF2": -0.65, "r²SCAN+rVV10": -0.53, "optB88-vdW": -0.62, "RPBE": -0.77}}]}, {"dose": "AlH(CH3)2", "sum": "8/21 CoAl(s) + 1/3 Al(Me-amd)* + 4/3 AlH(CH3)2(g) + 5/6 C2* → 4/21 Co2Al9(s) + 1/3 AlH2(Me-amd)(g) + 13/6 C2H4(g)", "steps": [{"step": "AlH(CH3)2(g) → AlH(CH3)2*", "times": "4/3", "rev-vdW-DF2": [-2.56, 0.0, 3.7, 4.8, 4.9], "r²SCAN+rVV10": [-2.85, 0.0, 2.7, 4.1, 4.8], "optB88-vdW": [-2.49, 0.0, 3.6, 4.7, 4.9], "RPBE": [-1.82, 0.0, 4.6, 5.0, 4.9]}, {"step": "AlH(CH3)2* → AlH(CH3)* + CH3*", "times": "4/3", "note": "Its lowest proposed path had no saddle. Any further barrier is the height of a pose on that path over the lowest one.", "rev-vdW-DF2": [-0.62, 0.0, 13.0, 13.1, 13.0], "r²SCAN+rVV10": [-0.85, 0.0, 13.0, 13.1, 13.1], "optB88-vdW": [-0.47, 0.0, 12.2, 12.2, 12.2], "RPBE": [-0.44, 0.06, 11.5, 11.6, 11.7], "log10_prefactor": 13.1}, {"step": "AlH(CH3)* → Al(CH3)* + H*", "times": "4/3", "rev-vdW-DF2": [-0.12, 0.02, 13.0, 13.1, 13.1], "r²SCAN+rVV10": [-0.09, 0.04, 13.0, 13.1, 13.1], "optB88-vdW": [-0.1, 0.03, 13.0, 13.1, 13.1], "RPBE": [-0.11, 0.03, 13.0, 13.1, 13.1], "bonds_at_the_saddle": "Al–H 2.30 Å", "log10_prefactor": 13.3}, {"step": "Al(CH3)* → Al* + CH3*", "times": "4/3", "rev-vdW-DF2": [0.53, 1.29, -1.5, 0.8, 2.4], "r²SCAN+rVV10": [0.5, 1.38, -2.5, 0.0, 1.7], "optB88-vdW": [0.64, 1.37, -2.4, 0.1, 1.8], "RPBE": [0.96, 1.66, -5.5, -2.5, -0.4], "bonds_at_the_saddle": "Al–C 2.38 Å", "log10_prefactor": 12.1}, {"step": "CH3* → CH2* + H*", "times": "8/3", "rev-vdW-DF2": [-0.11, 0.39, 9.9, 10.5, 10.9], "r²SCAN+rVV10": [-0.19, 0.43, 9.5, 10.2, 10.6], "optB88-vdW": [-0.01, 0.43, 9.4, 10.1, 10.6], "RPBE": [-0.02, 0.44, 9.4, 10.1, 10.5], "bonds_at_the_saddle": "C–H 1.72 Å", "log10_prefactor": 13.9}, {"step": "CH2* → CH* + H*", "times": "4/3", "rev-vdW-DF2": [-0.65, 0.05, 12.9, 12.9, 12.9], "r²SCAN+rVV10": [-0.65, 0.06, 12.8, 12.8, 12.9], "optB88-vdW": [-0.65, 0.06, 12.7, 12.8, 12.8], "RPBE": [-0.62, 0.06, 12.8, 12.8, 12.9], "bonds_at_the_saddle": "C–H 1.50 Å", "log10_prefactor": 13.3}, {"step": "Al(Me-amd)* + H* → AlH(Me-amd)*", "times": "1/3", "rev-vdW-DF2": [0.08, 0.12, 11.9, 12.2, 12.4], "r²SCAN+rVV10": [0.04, 0.1, 12.3, 12.5, 12.6], "optB88-vdW": [0.05, 0.12, 12.2, 12.4, 12.5], "RPBE": [0.07, 0.13, 12.0, 12.2, 12.4], "bonds_at_the_saddle": "Al–H 2.35 Å", "log10_prefactor": 13.3}, {"step": "AlH(Me-amd)* + H* → AlH2(Me-amd)*", "times": "1/3", "rev-vdW-DF2": [0.11, 0.13, 11.6, 11.9, 12.1], "r²SCAN+rVV10": [0.08, 0.12, 11.9, 12.1, 12.3], "optB88-vdW": [0.09, 0.13, 11.8, 12.0, 12.3], "RPBE": [0.1, 0.14, 11.6, 11.9, 12.2], "bonds_at_the_saddle": "Al–H 2.28 Å", "log10_prefactor": 13.1}, {"step": "AlH2(Me-amd)* → AlH2(Me-amd)(g)", "times": "1/3", "rev-vdW-DF2": [3.72, 3.72, -21.6, -14.9, -10.2], "r²SCAN+rVV10": [4.25, 4.25, -27.3, -19.6, -14.2], "optB88-vdW": [3.58, 3.58, -20.1, -13.7, -9.1], "RPBE": [2.82, 2.82, -12.0, -7.0, -3.4], "log10_prefactor": 17.8}, {"step": "C2* + H* → CHC*", "times": "5/6", "rev-vdW-DF2": [2.3, 4.2, 5.5], "r²SCAN+rVV10": [-0.32, 2.3, 4.2, 5.5], "optB88-vdW": [-0.27, 1.06, 1.8, 3.8, 5.2], "RPBE": [-0.35, 0.99, 2.5, 4.4, 5.7], "bonds_at_the_saddle": "C–H 1.62 Å", "log10_prefactor": 13.1}, {"step": "CHC* + H* → CH2C*", "times": "5/6", "rev-vdW-DF2": [0.02, 0.92, 3.8, 5.5, 6.7], "r²SCAN+rVV10": [0.06, 0.96, 3.3, 5.1, 6.4], "optB88-vdW": [0.0, 0.95, 3.4, 5.2, 6.5], "RPBE": [-0.16, 0.81, 4.9, 6.4, 7.5], "bonds_at_the_saddle": "C–H 1.48 Å", "log10_prefactor": 13.6}, {"step": "CH2C* + H* → CH2CH*", "times": "5/6", "rev-vdW-DF2": [0.51, 0.88, 3.4, 5.1, 6.2], "r²SCAN+rVV10": [0.62, 1.01, 2.1, 4.0, 5.3], "optB88-vdW": [0.47, 0.86, 3.6, 5.2, 6.4], "RPBE": [0.46, 0.91, 3.1, 4.8, 6.0], "bonds_at_the_saddle": "C–H 1.58 Å", "log10_prefactor": 12.8}, {"step": "CH2* + CH* → CH2CH*", "times": "4/3", "rev-vdW-DF2": [-0.18, 1.07, 0.5, 2.6, 4.1], "r²SCAN+rVV10": [-0.03, 1.27, -1.7, 0.8, 2.6], "optB88-vdW": [-0.26, 0.98, 1.4, 3.4, 4.8], "RPBE": [-0.25, 1.06, 0.7, 2.8, 4.2], "bonds_at_the_saddle": "C–C 2.08 Å", "log10_prefactor": 12.0}, {"step": "CH2CH* + H* → C2H4*", "times": "13/6", "rev-vdW-DF2": [0.2, 0.5, 7.4, 8.4, 9.1], "r²SCAN+rVV10": [0.22, 0.52, 7.3, 8.3, 9.0], "optB88-vdW": [0.18, 0.52, 7.3, 8.3, 9.0], "RPBE": [0.16, 0.51, 7.4, 8.3, 9.0], "bonds_at_the_saddle": "C–H 1.70 Å", "log10_prefactor": 12.8}, {"step": "C2H4* → C2H4(g)", "times": "13/6", "rev-vdW-DF2": [1.4, 1.4, 2.4, 5.0, 6.7], "r²SCAN+rVV10": [1.69, 1.69, -0.7, 2.4, 4.5], "optB88-vdW": [1.25, 1.25, 4.0, 6.3, 7.8], "RPBE": [0.61, 0.61, 10.8, 11.9, 12.6], "log10_prefactor": 17.2}, {"step": "2/7 CoAl(s) + Al* → 1/7 Co2Al9(s)", "times": "4/3", "reaction_energy_eV": {"rev-vdW-DF2": 0.38, "r²SCAN+rVV10": 0.4, "optB88-vdW": 0.4, "RPBE": 0.17}}]}]}, "competing_reactions": {"fastest_steps_of_each_reactant_and_ligand": {"Co(Me-amd)2*": [{"step": "Co(Me-amd)2* → Co(Me-amd)* + Me-amd*", "values": "as above"}, {"step": "Co(Me-amd)2* → Co(CH3NC(CH3)NCH2)(Me-amd)* + H*", "rev-vdW-DF2": [-0.3, 0.55, 8.0, 8.8, 9.3], "r²SCAN+rVV10": [0.59, 7.6, 8.5, 9.1], "optB88-vdW": [-0.21, 6.9, 7.9, 8.6], "RPBE": [-0.6, 0.64, 7.0, 8.0, 8.7], "bonds_at_the_saddle": "C–H 1.48 Å", "log10_prefactor": 13.7}, {"step": "Co(Me-amd)2* + H* → Co(Me-amd)* + HMe-amd*", "note": "Its top is the highest of several saddles.", "rev-vdW-DF2": [0.52, 2.0, -10.1, -6.2, -3.4], "r²SCAN+rVV10": [-13.1, -8.6, -5.5], "optB88-vdW": [0.49, 1.92, -9.3, -5.5, -2.9], "RPBE": [0.13, 1.56, -5.5, -2.3, -0.2], "bonds_at_the_saddle": "Co–N 3.47 Å, N–H 1.03 Å", "log10_prefactor": 11.4}, {"step": "Co(Me-amd)2* → Co(Me-amd)2(g)", "rev-vdW-DF2": [3.69, 3.69, -14.2, -7.5, -2.8], "r²SCAN+rVV10": [3.92, 3.92, -16.6, -9.5, -4.6], "optB88-vdW": [3.6, 3.6, -13.3, -6.7, -2.2], "RPBE": [0.7, 0.7, 13.0, 13.1, 13.1], "log10_prefactor": 24.9}], "AlH(CH3)2*": [{"step": "AlH(CH3)2* → Al(CH3)2* + H*", "rev-vdW-DF2": [-0.03, 0.03, 13.0, 13.1, 13.1], "r²SCAN+rVV10": [0.01, 0.04, 13.0, 13.1, 13.1], "optB88-vdW": [-0.01, 0.04, 13.0, 13.1, 13.1], "RPBE": [-0.04, 0.02, 13.0, 13.1, 13.1], "bonds_at_the_saddle": "Al–H 2.33 Å", "log10_prefactor": 13.3}, {"step": "AlH(CH3)2* → AlH(CH3)* + CH3*", "values": "as above"}, {"step": "AlH(CH3)2* → AlH(CH3)2(g)", "rev-vdW-DF2": [2.56, 2.56, -9.7, -5.1, -1.9], "r²SCAN+rVV10": [2.85, 2.85, -12.9, -7.7, -4.2], "optB88-vdW": [2.49, 2.49, -9.0, -4.5, -1.4], "RPBE": [1.82, 1.82, -1.8, 1.4, 3.6], "log10_prefactor": 17.3}], "Me-amd*": [{"step": "Me-amd* → CH3NC(CH3)NCH2* + H*", "values": "as above"}], "CH3*": [{"step": "CH3* → CH2* + H*", "values": "as above"}, {"step": "CH3* → CH3(g)", "rev-vdW-DF2": [2.3, 2.3, -7.2, -3.0, -0.2], "r²SCAN+rVV10": [2.32, 2.32, -7.3, -3.2, -0.3], "optB88-vdW": [2.18, 2.18, -5.8, -1.9, 0.8], "RPBE": [1.69, 1.69, -0.7, 2.3, 4.4], "log10_prefactor": 17.2}]}, "the_precursor_alone": {"about": "One dose and purge of the precursor on the clean face at 400 °C, in rev-vdW-DF2's simulation.", "gases_given_off_less_taken_up_per_nm2": {"H2(g)": 22, "HCN(g)": 8.9, "CH3CN(g)": 8.9, "Co(Me-amd)2(g)": -4.7, "C2H2(g)": 0.012}, "left_on_each_nm2": {"C2*": 4.4, "Al(Me-amd)*": 0.44, "Co*": 0.3}, "one_of_its_routes": "Co(Me-amd)2(g) → Co(s) + 2 CH3CN(g) + 2 HCN(g) + 5 H2(g) + C2*", "steps": [{"step": "Co(Me-amd)2(g) → Co(Me-amd)2*", "values": "as above"}, {"step": "Co(Me-amd)2* → Co(Me-amd)* + Me-amd*", "values": "as above"}, {"step": "Co(Me-amd)* → Co(CH3NC(CH3)NCH2)* + H*", "values": "as above"}, {"step": "Co(CH3NC(CH3)NCH2)* → Co* + CH3NC(CH3)NCH2*", "values": "as above"}, {"step": "Me-amd* → CH3NC(CH3)NCH2* + H*", "values": "as above"}, {"step": "CH3NC(CH3)NCH2* → CH3NC(CH3)NCH* + H*", "times": "2", "values": "as above"}, {"step": "CH3NC(CH3)NCH* → CH2NC(CH3)NCH* + H*", "times": "2", "values": "as above"}, {"step": "CH2NC(CH3)NCH* → CHNC(CH3)NCH* + H*", "times": "2", "values": "as above"}, {"step": "CHNC(CH3)NCH* → CHNC(CH3)NC* + H*", "times": "2", "values": "as above"}, {"step": "CHNC(CH3)NC* → CH3C(N)NC* + CH*", "times": "2", "values": "as above"}, {"step": "CH3C(N)NC* → CH3CN* + CN*", "times": "2", "values": "as above"}, {"step": "CH3CN* → CH3CN(g)", "times": "2", "values": "as above"}, {"step": "CH* → C* + H*", "times": "2", "values": "as above"}, {"step": "CN* + H* → HCN*", "times": "2", "values": "as above"}, {"step": "HCN* → HCN(g)", "times": "2", "values": "as above"}, {"step": "2 C* → C2*", "values": "as above"}, {"step": "2 H* → H2*, with no saddle by assumption", "times": "5", "values": "as above"}, {"step": "H2* → H2(g)", "times": "5", "values": "as above"}, {"step": "Co* → Co(s)", "values": "as above"}]}, "by_thermodynamics": {"about": "Each reactant's most favourable overall reaction by itself or with the film, whatever its rate, among the calculated solids and this network's gases, by rev-vdW-DF2's free energy at 300 °C.", "Co(Me-amd)2": {"reaction": "4 CoAl(s) + Co(Me-amd)2(g) → 4 AlN(s) + 5 Co(s) + 7/2 C(s) + 9/2 CH4(g)", "electronic energy, and free energy at 200, 300 and 400 °C with each gas at 1 bar, in eV": {"rev-vdW-DF2": [-11.4, -13.21, -13.5, -13.78], "r²SCAN+rVV10": [-12.93, -14.73, -15.03, -15.31], "optB88-vdW": [-12.29, -14.09, -14.39, -14.67], "RPBE": [-9.75, -11.55, -11.85, -12.13]}, "agreement": "The functionals agree on the sign at 300 °C, where they differ by up to 3.18 eV, or 23% of its mean size."}, "AlH(CH3)2": {"reaction": "4/9 CoAl(s) + AlH(CH3)2(g) → 2/9 Co2Al5(s) + 1/12 Al4C3(s) + 7/4 CH4(g)", "electronic energy, and free energy at 200, 300 and 400 °C with each gas at 1 bar, in eV": {"rev-vdW-DF2": [-1.83, -1.82, -1.85, -1.86], "r²SCAN+rVV10": [-1.96, -1.96, -1.98, -2.0], "optB88-vdW": [-1.71, -1.71, -1.73, -1.74], "RPBE": [-1.72, -1.72, -1.74, -1.76]}, "agreement": "The functionals agree on the sign at 300 °C, where they differ by up to 0.25 eV, or 14% of its mean size."}}, "decomposition_in_the_gas": {"method": "Single points in Gaussian bases in our DFT code, on PBE0-D3(BJ) structures, for the single steps that a search with the learned potential OrbMol-v2 found likeliest. Saddles have transition-state theory's rates, and bonds that break without one a ceiling, from rejoining at every collision. The rates are for 10 Pa of the vapour in 100 Pa of N2, and are forward ones alone, so less is lost where the products rejoin. Surfaces, chains and routes of several steps aren't counted, and can be far faster. Against 5 measured rates of silanes' and aluminium alkyls' eliminations at high pressure, the rates were off by a mean factor of 18.1 in ωB97M-V, 19.8 in PBE0-D3(BJ) and 86.0 in r²SCAN-D4. As free-energy barriers, in ωB97M-V, 8 differences between them of over 0.2 eV (0.68 on average) were 29% off, and 100% had the right sign. So ωB97M-V missed our pass mark (tenfold, with differences under 50% off and 85% right in sign). No transition metal's rate was checked, nor the slowing at low pressure. These rates aren't in the simulation.", "Co(Me-amd)2": {"fastest_at_400_°C": "Co(Me-amd)2 → CoH(Me-amd) + CH3NC(CH3)NCH2", "log10 of a ceiling on the calculated channels' forward rate per second at 200, 300 and 400 °C": {"ωB97M-V": [-8.4, -3.3, 0.2], "PBE0-D3(BJ)": [-9.8, -4.4, -0.7], "r²SCAN-D4": [-8.3, -3.6, -0.1], "ωB97M(2)": [-9.2, -4.0, -0.3]}}, "AlH(CH3)2": {"fastest_at_400_°C": "AlH(CH3)2 → AlH(CH3) + CH3", "log10 of a ceiling on the calculated channels' forward rate per second at 200, 300 and 400 °C": {"ωB97M-V": [-20.9, -14.0, -9.5], "PBE0-D3(BJ)": [-19.9, -12.5, -7.8], "r²SCAN-D4": [-18.8, -11.5, -6.9], "ωB97M(2)": [-21.1, -13.9, -9.3], "CCSD(T)": [-20.2, -13.2, -8.7]}, "notes_on_the_results": {"doubts": ["The splitting of Al2H2(CH3)4 or Al3H3(CH3)6 isn't counted as decomposition. In ωB97M-V, under 0.1% of the formula units in 10 Pa are single AlH(CH3)2 at 100 °C, and 99.9% at 400 °C. The total lacks their reactions with each other, and the oligomers' own channels."]}}}}, "simulated_growth": {"about": "Simulated every 25 °C. Growth is the metal's atoms a nm² in the last cycle, and counts from 0.15. It's unlimited, as in chemical vapour deposition, if it's over 30 or if a dose of the precursor by itself still deposits over a quarter as much after 200 to 1,900 s of it, on the shared steps, which lack any traps or routes that this cycle's add. That deposit may then still be changing, by tenfold or more. What one reactant deposits otherwise is named at about that share, and etching is a net loss of the metal. Such rates assume an endless supply of gas. Self-limited growth needn't be saturated, since the cycle may clear the residues that stop a reactant by itself. A window is where growth is self-limited, the metal's share of the deposit is within 9 at.% of the film's, the precursor doesn't go on depositing with its residues, and no foreign solid is named. One is named only if it's favoured at the end of every dose (in unlimited growth, of the precursor's), among the elements and the incomplete set of compounds, nearly all binary, that were calculated. The face also has to hold over one atom a nm² of each of its foreign elements, even if only in whole ligands, so a solid may be favoured within a window too. Of several, the one that gains most for each of its atoms is named, though another may be more stable. All four functionals put every checked deposition from a halide, a carbonyl or RuO4 too far uphill, by about half of its enthalpy's mean size, so a lack of growth, or etching, may be false even where they agree.", "doubt": "The precursor's carbon has no sink in the model's main runs, so any that stays shuts the face, and limits the growth by assumption. A lack of deposition by the precursor alone, or a window's upper end, is therefore no sign that it's stable. In the other limit, if its carbon can also become graphite with no barrier, which may be too easy, the precursor alone first goes on depositing at 150 °C in rev-vdW-DF2. Only bare C atoms and chains become graphite, so any other fragments can jam the face, and delay that by over 100 K. Each functional takes free Co(Me-amd)2 at its own lowest spin, with 1 unpaired electron in rev-vdW-DF2, but 3 in r²SCAN+rVV10. On the face they all began from rev-vdW-DF2's spin, so one that favours another may bind it too weakly, by up to several tenths of an eV.", "rev-vdW-DF2": {"outcomes": {"50 to 150 °C": "no growth of CoAl, with solid C favoured", "175 °C": "no growth of CoAl, with solid C favoured; the co-reactant by itself, from the clean face, goes on depositing its own metal", "200 to 650 °C": "the cycles deposit an excess of the co-reactant's metal, with solid C favoured; the co-reactant by itself, from the clean face, goes on depositing its own metal"}, "°C": [100, 150, 200, 250, 300, 350, 400], "Co in a cycle": [0, 0, 0, 0, 0, 0, 0], "Al in a cycle": [0, 0.16, 3.2, 48, 520, 3800, 21000], "Co from the precursor alone, with no sink for its carbon": [0, 0.0088, 0, 0, 0, 0, 0], "Co from the precursor alone, if its residues can form solids, and its carbon graphite, with no barrier": [0, 0.3, 5.3, 55, 220, 500, 1000], "atoms from AlH(CH3)2 alone, in one dose after a long exposure of the clean face": [0, 3.0, 48, 520, 3800, 21000], "still_changing_in_the_last_cycle": "150 °C", "C left in broken ligands by its first dose": [12, 12, 7.0, 8.9, 8.9, 8.9, 8.9], "at_175_°C_where_the_cycles_give_no_growth": {"left_on_each_nm2": {"Al*": 14, "Al(CH3)*": 8.5, "C2H2*": 5.8, "H*": 4.4}}}, "r²SCAN+rVV10": {"outcomes": {"50 to 175 °C": "no growth of CoAl, with solid C favoured", "200 °C": "no growth of CoAl, with solid C favoured; the co-reactant by itself, from the clean face, goes on depositing its own metal", "225 to 650 °C": "the cycles deposit an excess of the co-reactant's metal, with solid C favoured; the co-reactant by itself, from the clean face, goes on depositing its own metal"}, "°C": [100, 150, 200, 250, 300, 350, 400], "Co in a cycle": [0, 0, 0, 0, 0, 0, 0], "Al in a cycle": [0, 0.0074, 0.32, 5.5, 70, 600, 3900], "Co from the precursor alone, with no sink for its carbon": [0, 0, 0.017, 0, 0, 0, 0], "Co from the precursor alone, if its residues can form solids, and its carbon graphite, with no barrier": [0.0058, 0.0062, 6.3, 17], "atoms from AlH(CH3)2 alone, in one dose after a long exposure of the clean face": [0, 0, 0.3, 5.4, 70, 600, 3900], "C left in broken ligands by its first dose": [11, 11, 7.7, 6.6, 6.7, 7.5, 8.3], "at_200_°C_where_the_cycles_give_no_growth": {"left_on_each_nm2": {"Al*": 14, "Al(CH3)*": 7.2, "C2H2*": 6.9, "H*": 4.5}}}, "optB88-vdW": {"outcomes": {"50 to 175 °C": "no growth of CoAl, with solid C favoured", "200 °C": "no growth of CoAl, with solid C favoured; the co-reactant by itself, from the clean face, goes on depositing its own metal", "225 to 650 °C": "the cycles deposit an excess of the co-reactant's metal, with solid C favoured; the co-reactant by itself, from the clean face, goes on depositing its own metal"}, "°C": [100, 150, 200, 250, 300, 350, 400], "Co in a cycle": [0.012, 0, 0, 0, 0, 0, 0], "Al in a cycle": [0, 0.019, 0.74, 9.2, 110, 880, 5500], "Co from the precursor alone, with no sink for its carbon": [0.0088, 0, 0, 0, 0, 0, 0], "Co from the precursor alone, if its residues can form solids, and its carbon graphite, with no barrier": [0.018, 0.79, 20, 140, 400, 840, 1600], "atoms from AlH(CH3)2 alone, in one dose after a long exposure of the clean face": [0, 0, 0.56, 9.1, 110, 880, 5500], "still_changing_in_the_last_cycle": "100 and 175 °C", "C left in broken ligands by its first dose": [12, 7.8, 8.7, 8.9, 8.9, 8.9, 8.9], "at_200_°C_where_the_cycles_give_no_growth": {"left_on_each_nm2": {"Al*": 14, "Al(CH3)*": 8.6, "CHC*": 2.3, "C2*": 1.5}, "most_limiting_step": "C2H2* → C2H2(g), in the dose and purge of AlH(CH3)2. Its barrier on the bare face is 2.90 eV. Made ten times faster both ways, it raises the growth a few cycles later from 1.9e-06 to 0.00022, the most of 33 tried that pile up no residue. Over the last 20 of 200 more cycles the mean growth is 0.00022 with that haste, and 1.9e-06 without."}}, "RPBE": {"outcomes": {"50 to 275 °C": "no growth of CoAl, with solid C favoured", "300 °C": "no growth of CoAl, with solid C favoured; the co-reactant by itself, from the clean face, goes on depositing its own metal", "325 to 650 °C": "the cycles deposit an excess of the co-reactant's metal, with solid C favoured; the co-reactant by itself, from the clean face, goes on depositing its own metal"}, "°C": [100, 150, 200, 250, 300, 350, 400], "Co in a cycle": [0, 0, 0, 0, 0, 0, 0], "Al in a cycle": [0, 0, 0, 0, 0.63, 6.4, 40], "Co from the precursor alone, with no sink for its carbon": [0, 0, 0, 0, 0, 0, 0], "Co from the precursor alone, if its residues can form solids, and its carbon graphite, with no barrier": [0.0059, 0.0061, 0, 0, 0, 0, 0], "atoms from AlH(CH3)2 alone, in one dose after a long exposure of the clean face": [0, 0, 0, 0, 0.43, 5.6, 40], "still_changing_in_the_last_cycle": "275 °C", "C left in broken ligands by its first dose": [1.9, 0.23, 0.06, 0.021, 0.009, 0, 0], "at_300_°C_where_the_cycles_give_no_growth": {"left_on_each_nm2": {"Al*": 13, "Al(CH3)*": 8.6, "C2*": 4.0, "C*": 0.32}}}, "rev-vdW-DF2, if every adsorbate crowds every other": {"50 to 275 °C": "no growth of CoAl, with solid C favoured", "300 to 325 °C": "no growth of CoAl, with solid C favoured; the co-reactant by itself, from the clean face, goes on depositing its own metal", "350 to 400 °C": "the cycles deposit an excess of the co-reactant's metal, with solid C favoured; the co-reactant by itself, from the clean face, goes on depositing its own metal", "425 to 650 °C": "the cycles deposit an excess of the co-reactant's metal; the co-reactant by itself, from the clean face, goes on depositing its own metal"}}, "one_simulated_cycle": {"about": "Cycle 4 of rev-vdW-DF2's simulation at 400 °C, on each nm². Only the largest amounts are given.", "doses": [{"dose": "Co(Me-amd)2", "gases_given_off_less_taken_up": {"H2(g)": 0.023, "C2H2(g)": 0.0068}, "left_after_its_purge": {"Al*": 14, "Al(CH3)*": 6.5, "C2*": 4.5, "AlH*": 0.068}, "change_in_solids": {}}, {"dose": "AlH(CH3)2", "gases_given_off_less_taken_up": {"H2(g)": 52000, "AlH(CH3)2(g)": -21000, "C2H2(g)": 21000, "C2H4(g)": 690, "CH4(g)": 4.1, "CH3(g)": 0.48, "AlH2(CH3)(g)": 0.044}, "left_after_its_purge": {"Al*": 14, "Al(CH3)*": 6.5, "C2*": 4.5, "AlH*": 0.053}, "change_in_solids": {"Al(s)": 21000}}]}, "simulated_window_up_to_400_°C": {"rev-vdW-DF2": "none", "r²SCAN+rVV10": "none", "optB88-vdW": "none", "RPBE": "none", "agreement": "No functional has one.", "rev-vdW-DF2, if every adsorbate crowds every other": "none"}}